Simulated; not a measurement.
{"material": "amorphous SiO₂/largely crystalline HfO₂ with an oxide layer of 75% Nb and 25% Mg", "family": "dipole layers between amorphous silica and largely crystalline hafnia", "design": {"dopant": "Mg", "codopant": "Nb", "share": 75}, "added_cations_1e14_per_cm2": {"Mg": 1.81, "Nb": 5.44}, "method": "Learned potentials made this structure. NEP89 quenched the two films, and PET-MAD relaxed them, and then, with every mass set to 25 u, melted the middle of the stack at 5000 K, held it at 3200 K for 4.5 ps, cooled it to 1400 K in 9 ps and then to 100 K, and relaxed it. r²SCAN at 500 eV (PAW, Γ point, dipole correction) then relaxed it for up to 12 steps, towards 0.12 eV/Å. Atoms tagged 0 stayed where the potentials put them, and those tagged 2 moved as one body. The undoped stacks' and crystalline oxides' values were calculated beforehand in the DFT code, with the same PAW files. A threshold shift is the vacuum step of a blank, which is the same stack with a layer of HfO₂, less this stack's.", "check_against_measurements": "This method missed its check: for six elements, differences between mean shifts were 0.32 V off, where 0.25 was allowed and predicting no change gives 0.44. That supports a large change's direction, and not its size. The other quantities are unchecked. No measured shift was compared for Nb.", "limits": "There is no silicon channel, gate metal or fixed charge, and the layer was put at the interface by hand. The potentials have no explicit long-range electrostatics. PET-MAD's energies favour large dipoles more than r²SCAN's do, so it probably exaggerates differences between layers. The slab's free faces can set its gap. The melt's height is fixed by an assumed volume for each oxide, which the added thickness mostly repeats.", "note": "This is one small glass. Its step scatters from glass to glass by 0.6 to 1.2 V, depending on the layer, so only the mean of many is a prediction. A state's shares are as the DFT code divides it among the atoms, and another division would give other shares.", "zero_of_the_shifts": "The blank only adds HfO₂ to HfO₂, which should shift nothing, yet its vacuum step lies 0.26 ± 0.05 V from that of the stack with no layer, for an unknown cause. So the zero of these shifts is unsure by about that much, and those from the blank were mostly more negative than the measured ones. This layer's mean shift is negative from the blank and positive from the stack with no layer, so the calculation doesn't show which way it moves a threshold.", "threshold_shift_of_all_cells_V": {"mean": -0.23, "standard_error": 0.07, "cells": 128, "mean_from_the_stack_with_no_layer": 0.035}, "r2SCAN": {"vacuum_step_hafnia_less_silica_eV": -3.18, "slab_gap_eV": 2.226, "highest_filled_state_shares": {"O": 0.95, "Si": 0.05, "Hf": 0.0, "Mg": 0.0, "Nb": 0.0}, "lowest_empty_state_shares": {"O": 0.3, "Si": 0.0, "Hf": 0.04, "Mg": 0.0, "Nb": 0.65}, "threshold_shift_V": 1.403, "largest_force_left_eV_per_angstrom": 0.083, "dopants": {"Mg": {"effective_coordination_number": 4.45, "oxygen_bond_angstrom": 2.034, "share_of_its_oxygens_on_Si": 0.78, "share_of_its_oxygens_on_Hf": 0.33}, "Nb": {"effective_coordination_number": 4.64, "oxygen_bond_angstrom": 1.92, "share_of_its_oxygens_on_Si": 0.24, "share_of_its_oxygens_on_Hf": 0.6}}, "Si_O_Si_bridges": 43, "oxygens_on_one_Si": 11, "O_O_bonds": 0}, "structure_from_the_learned_potentials": {"cell_angstrom": [10.5, 10.5, 30.0], "elements": "O O Si O Si Si Si O O O O Si O O O O O O O Si O Si O Si O Si Si O O Si O Si O O O O O Si O O Si O Si Si O O Si O O O O Si Si O O O Si O Si O O O O O O O O Si O Si Si O O O O O Hf O O Hf Hf Hf O O Hf O O O O O Hf O O Hf Hf Hf Hf O O O O O Hf O Hf O O O Hf O O O O O O O Hf Hf Hf Hf Hf O Hf Hf O O O O O O Hf O O Hf O O O Hf O O Hf O O O O Mg O O O Nb Nb O O O Nb O Nb O O O O O Mg O O Nb Nb O O", "tags": "1010111001001001011010101001001001000011101110100000010011100111011000101121211111112112222112121211112112212112222211111121211111112111122111111111111111111111111111111", "positions_angstrom": [[5.603, 0.902, 11.525], [4.858, 1.587, 7.832], [5.159, 7.226, 9.817], [4.294, 5.002, 6.91], [0.984, 4.801, 11.385], [5.368, 2.346, 12.237], [10.31, 4.956, 14.265], [9.667, 4.363, 6.315], [8.791, 8.791, 8.458], [6.573, 2.441, 13.345], [9.619, 6.216, 7.978], [8.195, 3.984, 6.936], [4.426, 6.226, 10.949], [8.882, 0.385, 5.363], [7.023, 5.058, 6.579], [10.377, 4.429, 10.281], [2.601, 3.229, 6.099], [0.594, 4.272, 12.942], [8.442, 2.77, 10.908], [2.325, 1.642, 6.2], [8.698, 5.075, 14.143], [7.65, 1.052, 6.209], [3.395, 10.332, 12.407], [9.894, 7.629, 8.714], [0.572, 1.327, 19.962], [5.708, 5.776, 7.167], [1.197, 8.036, 6.439], [3.158, 7.749, 13.324], [0.794, 8.129, 8.036], [0.125, 5.529, 6.884], [4.671, 8.95, 10.512], [8.999, 10.402, 8.464], [2.305, 1.253, 7.803], [2.474, 4.275, 11.077], [0.942, 1.291, 5.457], [7.701, 0.554, 7.761], [5.988, 5.991, 8.755], [3.509, 1.893, 8.709], [8.972, 0.842, 12.631], [6.695, 7.61, 10.453], [3.953, 4.828, 11.569], [0.524, 9.231, 5.586], [3.291, 0.875, 13.64], [4.342, 10.408, 11.02], [1.909, 9.151, 18.213], [8.339, 3.732, 8.532], [7.724, 6.392, 13.929], [3.242, 3.494, 8.719], [4.696, 9.592, 7.275], [5.389, 7.23, 6.506], [7.774, 2.646, 6.156], [4.857, 0.524, 6.574], [4.173, 8.086, 7.183], [7.944, 5.299, 10.718], [3.883, 7.493, 8.677], [3.593, 0.827, 5.591], [8.77, 4.108, 10.05], [6.906, 9.917, 17.273], [8.044, 6.907, 10.946], [1.544, 5.079, 7.544], [6.196, 0.616, 5.676], [1.125, 6.424, 11.604], [5.113, 3.678, 11.35], [9.491, 7.359, 10.287], [0.556, 6.672, 5.818], [9.047, 0.358, 9.996], [8.209, 7.13, 12.57], [10.387, 0.167, 5.943], [2.803, 8.039, 6.322], [2.924, 4.26, 7.314], [9.384, 1.475, 11.1], [10.269, 0.291, 7.554], [5.137, 2.746, 21.36], [8.524, 0.868, 21.86], [6.161, 4.478, 22.813], [8.854, 1.39, 18.013], [1.886, 6.224, 23.79], [5.133, 6.302, 21.035], [3.118, 4.559, 20.0], [1.627, 6.043, 20.074], [5.873, 6.31, 18.936], [10.201, 2.663, 16.888], [6.054, 2.255, 16.547], [8.561, 7.997, 21.798], [9.572, 0.975, 23.567], [6.145, 1.286, 19.271], [8.129, 2.727, 20.25], [6.16, 0.977, 22.82], [8.358, 2.725, 23.914], [3.216, 7.976, 23.751], [7.049, 6.23, 22.195], [8.962, 3.923, 17.978], [4.466, 5.81, 17.607], [1.887, 9.721, 23.793], [3.978, 7.987, 21.847], [7.05, 2.726, 22.195], [2.123, 2.723, 19.733], [8.356, 6.22, 23.91], [7.652, 6.221, 20.229], [0.87, 0.917, 16.821], [10.182, 9.473, 20.012], [0.558, 4.221, 20.396], [9.573, 4.476, 23.555], [2.032, 6.302, 18.131], [2.9, 4.511, 17.212], [3.212, 0.974, 23.741], [0.135, 2.718, 22.851], [4.238, 0.141, 17.639], [7.05, 9.728, 22.198], [8.523, 4.536, 21.868], [9.678, 9.721, 15.406], [8.355, 9.722, 23.92], [0.134, 6.223, 22.854], [0.134, 9.721, 22.863], [6.159, 7.977, 22.822], [0.847, 4.471, 24.627], [4.13, 4.451, 21.89], [4.147, 1.009, 21.891], [8.761, 7.964, 19.574], [7.108, 2.68, 18.273], [4.291, 6.532, 14.376], [6.168, 6.027, 13.942], [9.572, 7.976, 23.563], [9.163, 4.618, 19.88], [3.214, 4.477, 23.739], [4.572, 7.93, 15.899], [3.098, 0.905, 20.079], [2.71, 9.797, 21.974], [7.251, 10.17, 14.76], [3.655, 2.768, 18.155], [5.688, 9.921, 18.842], [5.104, 9.683, 21.119], [0.846, 0.976, 24.637], [9.131, 0.779, 19.889], [2.355, 7.948, 20.477], [7.279, 7.548, 18.154], [2.736, 6.132, 21.976], [1.886, 2.723, 23.788], [0.845, 7.97, 24.635], [7.553, 9.666, 20.079], [1.677, 9.866, 20.061], [1.883, 8.548, 15.817], [2.908, 5.987, 15.73], [2.691, 2.749, 21.89], [4.535, 8.095, 18.695], [2.387, 3.409, 13.918], [1.798, 1.394, 13.944], [8.883, 2.128, 15.324], [0.428, 1.692, 11.282], [4.295, 1.689, 16.608], [0.632, 9.587, 16.693], [9.548, 8.683, 17.621], [6.378, 4.408, 18.824], [10.156, 6.491, 19.656], [1.338, 7.555, 13.099], [3.614, 4.977, 13.188], [8.091, 8.953, 16.236], [3.963, 2.278, 13.082], [4.059, 0.569, 15.022], [7.917, 7.388, 15.23], [3.56, 1.016, 10.066], [0.588, 9.12, 12.791], [0.582, 0.524, 12.782], [0.348, 6.494, 14.34], [3.266, 3.208, 15.702], [7.844, 1.264, 14.11], [3.293, 7.631, 17.178], [0.36, 4.023, 15.454], [1.249, 3.466, 17.972]]}, "structure_after_r2SCAN": {"cell_angstrom": [10.5, 10.5, 30.0], "elements": "O O Si O Si Si Si O O O O Si O O O O O O O Si O Si O Si O Si Si O O Si O Si O O O O O Si O O Si O Si Si O O Si O O O O Si Si O O O Si O Si O O O O O O O O Si O Si Si O O O O O Hf O O Hf Hf Hf O O Hf O O O O O Hf O O Hf Hf Hf Hf O O O O O Hf O Hf O O O Hf O O O O O O O Hf Hf Hf Hf Hf O Hf Hf O O O O O O Hf O O Hf O O O Hf O O Hf O O O O Mg O O O Nb Nb O O O Nb O Nb O O O O O Mg O O Nb Nb O O", "tags": "1010111001001001011010101001001001000011101110100000010011100111011000101121211111112112222112121211112112212112222211111121211111112111122111111111111111111111111111111", "positions_angstrom": [[5.76, 0.875, 11.384], [4.858, 1.587, 7.832], [5.216, 7.218, 9.79], [4.294, 5.002, 6.91], [1.157, 4.718, 11.234], [5.611, 2.298, 12.151], [10.602, 4.908, 14.132], [9.667, 4.363, 6.315], [8.791, 8.791, 8.458], [6.839, 2.321, 13.244], [9.619, 6.216, 7.978], [8.195, 3.984, 6.936], [4.51, 6.201, 10.94], [8.882, 0.385, 5.363], [7.023, 5.058, 6.579], [10.523, 4.388, 10.144], [2.601, 3.229, 6.099], [0.745, 4.204, 12.776], [8.637, 2.761, 10.908], [2.325, 1.642, 6.2], [8.986, 5.01, 14.132], [7.65, 1.052, 6.209], [3.562, 10.308, 12.338], [9.894, 7.629, 8.714], [1.05, 1.248, 19.834], [5.708, 5.776, 7.167], [1.197, 8.036, 6.439], [3.389, 7.71, 13.201], [0.794, 8.129, 8.036], [0.125, 5.529, 6.884], [4.797, 8.941, 10.422], [8.999, 10.402, 8.464], [2.305, 1.253, 7.803], [2.659, 4.159, 11.042], [0.942, 1.291, 5.457], [7.701, 0.554, 7.761], [5.988, 5.991, 8.755], [3.509, 1.893, 8.709], [9.288, 0.842, 12.597], [6.765, 7.541, 10.486], [4.121, 4.759, 11.509], [0.524, 9.231, 5.586], [3.533, 0.85, 13.572], [4.476, 10.402, 10.924], [2.364, 9.084, 18.099], [8.339, 3.732, 8.532], [7.977, 6.297, 13.908], [3.242, 3.494, 8.719], [4.696, 9.592, 7.275], [5.389, 7.23, 6.506], [7.774, 2.646, 6.156], [4.857, 0.524, 6.574], [4.173, 8.086, 7.183], [8.094, 5.265, 10.727], [3.883, 7.493, 8.677], [3.593, 0.827, 5.591], [8.894, 4.088, 10.008], [7.336, 9.831, 17.252], [8.139, 6.874, 10.945], [1.544, 5.079, 7.544], [6.196, 0.616, 5.676], [1.336, 6.344, 11.409], [5.329, 3.655, 11.303], [9.568, 7.373, 10.294], [0.556, 6.672, 5.818], [9.095, 0.339, 9.999], [8.377, 7.081, 12.561], [10.387, 0.167, 5.943], [2.803, 8.039, 6.322], [2.924, 4.26, 7.314], [9.579, 1.46, 11.033], [10.269, 0.291, 7.554], [5.619, 2.682, 21.237], [9.01, 0.802, 21.721], [6.651, 4.408, 22.668], [9.324, 1.322, 17.887], [2.376, 6.154, 23.645], [5.613, 6.222, 20.897], [3.579, 4.49, 19.859], [2.086, 5.976, 19.961], [6.365, 6.256, 18.76], [10.664, 2.599, 16.724], [6.481, 2.168, 16.388], [9.054, 7.922, 21.665], [10.061, 0.906, 23.423], [6.621, 1.27, 19.171], [8.608, 2.665, 20.118], [6.649, 0.908, 22.676], [8.847, 2.656, 23.77], [3.706, 7.906, 23.607], [7.539, 6.16, 22.05], [9.441, 3.842, 17.843], [4.932, 5.75, 17.48], [2.376, 9.652, 23.649], [4.459, 7.912, 21.701], [7.539, 2.657, 22.051], [2.588, 2.643, 19.588], [8.845, 6.15, 23.766], [8.116, 6.164, 20.088], [1.32, 0.858, 16.696], [10.654, 9.404, 19.912], [1.018, 4.143, 20.26], [10.063, 4.406, 23.41], [2.482, 6.241, 18.038], [3.36, 4.466, 17.123], [3.702, 0.904, 23.596], [0.624, 2.648, 22.707], [4.662, 0.093, 17.51], [7.539, 9.658, 22.054], [9.011, 4.478, 21.727], [10.094, 9.584, 15.328], [8.844, 9.652, 23.776], [0.624, 6.153, 22.71], [0.623, 9.652, 22.718], [6.648, 7.908, 22.677], [1.336, 4.401, 24.483], [4.616, 4.386, 21.742], [4.628, 0.949, 21.759], [9.245, 7.906, 19.433], [7.573, 2.609, 18.094], [4.558, 6.492, 14.22], [6.431, 5.893, 13.948], [10.061, 7.906, 23.419], [9.634, 4.554, 19.729], [3.704, 4.408, 23.595], [4.95, 7.887, 15.752], [3.593, 0.82, 19.942], [3.191, 9.726, 21.842], [7.675, 10.115, 14.743], [4.115, 2.697, 18.038], [6.064, 9.932, 18.765], [5.579, 9.625, 20.999], [1.336, 0.906, 24.492], [9.61, 0.712, 19.748], [2.846, 7.877, 20.347], [7.816, 7.426, 17.957], [3.219, 6.062, 21.844], [2.375, 2.653, 23.643], [1.335, 7.9, 24.49], [8.011, 9.588, 19.958], [2.144, 9.792, 19.932], [2.309, 8.465, 15.732], [3.296, 5.944, 15.66], [3.172, 2.674, 21.748], [5.037, 8.037, 18.577], [2.6, 3.376, 13.886], [2.033, 1.37, 13.848], [9.242, 2.113, 15.252], [0.637, 1.66, 11.069], [4.701, 1.638, 16.464], [1.053, 9.526, 16.556], [10.001, 8.647, 17.55], [6.885, 4.352, 18.637], [10.626, 6.426, 19.546], [1.587, 7.492, 12.875], [3.8, 4.914, 13.136], [8.482, 8.847, 16.193], [4.226, 2.236, 13.029], [4.327, 0.5, 14.928], [8.228, 7.305, 15.185], [3.607, 1.007, 10.058], [0.837, 9.065, 12.603], [0.989, 0.468, 12.503], [0.676, 6.435, 14.187], [3.657, 3.149, 15.607], [8.167, 1.235, 14.067], [3.722, 7.591, 17.061], [0.781, 3.963, 15.265], [1.702, 3.401, 17.841]]}, "run_times": ["melt and quench of 2 cells with the learned potential PET-MAD, 64 runs (169 atoms): 3,470 to 7,090 s each on 4 vCPUs (AMD EPYC, Intel Xeon).", "r²SCAN relaxation, 128 runs (169 atoms): 114 to 1,054 s each on 16 vCPUs (AMD EPYC, Intel Xeon).", "HSE06 single point, 4 runs (169 atoms): 475 to 845 s each on 16 vCPUs (AMD EPYC, Intel Xeon)."]}